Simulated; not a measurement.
{"material": "amorphous Hf₅₈Sr₄₂ oxynitride with 35% N", "nominal_atomic_percent": {"Hf": 24.74, "N": 20.07, "O": 37.28, "Sr": 17.91}, "how_its_cells_were_made": "The learned potential PET-MAD-S 1.6 cooled 6 melts of about 100 atoms (starting temperature 4400 to 4500 K) at 98 to 99 K/ps, with its pressure corrected to DFT's, to 45% of their starting temperature, and then to 300 K in a few ps. VASP, in r²SCAN+rVV10 without spin, then relaxed each glass's atoms and volume at 0 K. Springs kept the hot anions from pairing. So fast a quench leaves more disorder than a real glass has, and the composition may really crystallise or unmix.", "cell": "Number 3 of 6. One cell's values scatter about the glass's.", "atoms_in_the_cell": {"Hf": 25, "N": 20, "O": 38, "Sr": 18}, "structure": {"method": "A learned potential's quench, last relaxed in r²SCAN+rVV10 by our DFT code.", "cubic_cell_side_angstrom": 11.669, "positions_angstrom": {"Hf": [[0.97, 8.47, 3.12], [3.84, 5.87, 4.09], [1.41, 8.25, 10.88], [6.12, 4.78, 2.11], [7.72, 2.88, 8.05], [4.44, 7.83, 9.58], [5.09, 7.69, 6.26], [10.54, 7.22, 4.88], [10.57, 1.1, 6.92], [3.92, 8.2, 2.23], [10.68, 10.98, 0.79], [4.11, 2.73, 3.28], [1.73, 0.02, 2.31], [3.62, 1.93, 0.39], [4.67, 10.64, 11.58], [11.09, 9.0, 7.48], [7.59, 10.54, 1.57], [1.34, 3.1, 9.09], [10.58, 4.78, 6.68], [9.89, 8.47, 10.6], [10.11, 1.91, 9.93], [0.73, 2.69, 0.74], [4.84, 10.36, 7.98], [7.07, 8.01, 3.98], [4.52, 1.61, 8.75]], "N": [[5.46, 4.36, 3.88], [10.73, 6.91, 7.03], [2.3, 3.13, 10.96], [0.49, 0.72, 0.61], [0.39, 8.66, 5.12], [5.93, 3.07, 9.0], [6.88, 6.97, 5.7], [10.19, 5.13, 4.74], [2.32, 2.36, 2.1], [8.8, 9.44, 0.39], [5.62, 9.53, 9.74], [4.25, 0.74, 10.48], [4.86, 7.91, 4.13], [9.53, 9.23, 8.75], [8.99, 1.27, 8.21], [5.02, 3.2, 1.28], [3.64, 0.03, 1.4], [5.47, 9.3, 1.45], [0.13, 1.49, 8.76], [0.12, 10.22, 2.31]], "O": [[8.56, 6.87, 10.34], [2.72, 9.7, 3.2], [8.74, 4.67, 7.53], [5.12, 6.52, 10.96], [8.98, 8.41, 4.77], [6.01, 0.37, 7.98], [11.37, 7.09, 11.0], [1.32, 0.61, 4.17], [2.55, 6.88, 9.89], [5.66, 6.85, 8.25], [7.91, 3.8, 1.91], [8.65, 3.4, 9.99], [11.32, 10.9, 6.7], [11.56, 9.75, 11.04], [11.2, 2.87, 6.26], [9.14, 0.03, 2.14], [6.97, 2.84, 6.22], [6.59, 11.61, 0.25], [2.99, 3.96, 4.47], [2.32, 6.85, 3.39], [5.62, 9.8, 6.23], [4.89, 1.36, 4.43], [11.14, 3.41, 2.13], [11.05, 7.28, 2.89], [9.39, 0.89, 5.24], [3.08, 9.51, 10.71], [2.17, 7.85, 1.03], [11.31, 3.39, 10.74], [0.51, 4.71, 8.18], [9.38, 0.6, 11.14], [3.28, 11.57, 7.81], [4.56, 6.21, 1.99], [3.0, 2.79, 8.01], [0.93, 8.87, 8.7], [7.43, 6.55, 2.6], [7.23, 10.12, 3.57], [3.72, 8.58, 7.71], [3.79, 6.1, 6.1]], "Sr": [[9.88, 5.47, 2.01], [9.33, 2.2, 3.16], [7.12, 2.25, 11.64], [6.65, 5.26, 9.75], [10.35, 5.31, 9.79], [4.63, 3.77, 6.45], [7.02, 0.45, 5.73], [3.13, 5.42, 0.17], [8.16, 7.39, 7.73], [1.93, 10.68, 5.79], [0.82, 3.07, 4.19], [6.92, 7.64, 0.35], [4.84, 10.76, 3.66], [10.15, 10.51, 4.24], [7.68, 4.78, 5.03], [1.56, 11.3, 9.69], [1.8, 6.78, 7.52], [7.82, 10.99, 9.62]]}}, "density": {"method": "The volume that VASP's r²SCAN+rVV10 gave after the learned potential's quench.", "known_error": "It was 4% from the measured density (root mean square) in 45 oxide glasses and dense films.", "g_per_cm3": 7.24}, "thermal_conductivity": {"method": "Calculated by the harmonic theory of Allen and Feldman, in r²SCAN+rVV10 without spin, by our plane-wave PAW DFT code. That relaxed the cell's atoms again at its volume, to 0.003 eV/Å, and found its force constants by perturbation theory, at 500 eV and Γ. They were interpolated to 4×4×4 wavevectors, with the long-ranged forces of the Born charges. A mode's diffusivity sums its couplings to the others by the heat flux, and we gave that sum's delta function a Gaussian's standard deviation of 0.9 meV, which is four spacings of the lower half of the modes. The modes have Bose–Einstein statistics, and the structure is frozen at every temperature. Anharmonicity, the long free paths of sound waves, any electrons' heat and a film's interfaces are left out.", "known_error": "It usually reads low, and it failed its check on films. For about 55 bulk oxide glasses at room temperature, it gave a median 0.8 of the measured value, and 0.65 to 1.1 for eight in ten. About a quarter of those were measured as diffusivities, which we multiplied by our own heat capacities. For 19 oxide and nitride films the median was 0.8 too, but that range was 0.5 to 1.6, and it predicted the changes between one laboratory's films no better than assuming none. In–Zn and In–Ga–Zn oxides read 0.45 to 0.75, and no oxide of Hf or Zr could be checked. Other temperatures are nearly unchecked, and the cold values can be much lower still, as Si₃N₄'s was at 100 K.", "at_300_k_w_per_m_k": 0.649, "along_x_y_and_z_at_300_k_w_per_m_k": [0.646, 0.677, 0.625], "by_temperature_w_per_m_k": {"100 K": 0.377, "150 K": 0.484, "200 K": 0.559, "250 K": 0.612, "300 K": 0.649, "400 K": 0.695, "500 K": 0.72, "600 K": 0.735}}, "dielectric_response": {"method": "Perturbation theory in r²SCAN+rVV10 by our DFT code, on a shifted 2×2×2 mesh, with the ions' part from the harmonic modes at Γ. One soft mode can dominate that part in a cell.", "known_error": "These weren't themselves checked against measurements. In 356 oxide cells both constants were a median 2% above those of a method in VASP, whose static constant erred by about 25% against measured oxides. That one was 1.6 to 1.8 times too high for five of nine films with much La or Zr, and only 0.4 to 0.6 of the four highest measured constants, those of Nb₂O₅, SrTa₂O₆, LaLuO₃ and a bismuth borate.", "electronic_dielectric_constant": 4.44, "static_dielectric_constant": 16.6, "mean_born_charges_e": {"Hf": 4.23, "N": -2.92, "O": -2.43, "Sr": 2.52}}, "run_times": ["r²SCAN+rVV10 relaxation, perturbation theory with a field and Allen–Feldman sums in our DFT code (101 atoms): 1,159 s on 16 vCPUs (AMD EPYC)."]}